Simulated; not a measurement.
{"formula": "C11H8Cl2N2OZn", "space_group": "C2/c", "property": "spin–orbit splittings at the band edges", "method": {"name": "r²SCAN with spin–orbit coupling", "program": "dft", "known_error": "In our tests on 11 semiconductors with no atom heavier than tellurium, r²SCAN's split-off energies were typically 5% under the measured ones (in Carrier and Wei, arXiv:cond-mat/0403409), while its gaps are usually too narrow, and its spin splittings have had only one test against measurement (Sakano et al., arXiv:1205.3005)."}, "notes": ["The bands, and so the gap, were made self-consistent with spin–orbit coupling, with no atom moved.", "The crystal has an inversion, which with time reversal keeps every level twofold, so no band's spins are split.", "The remaining notes are on the crystal's structure and ground state.", "The gap in r²SCAN+rVV10 is typically 20 to 30% too narrow, by our tests."], "values": {"r²SCAN_gap_without_the_coupling_eV": 3.01, "r²SCAN_gap_with_the_coupling_eV": 3.01, "valence_top_at": "Γ", "conduction_bottom_at": "Γ", "valence_spin_splitting_meV": 0, "valence_spin_splitting_coefficient_α_eV_Å": 0, "conduction_spin_splitting_meV": 0, "conduction_spin_splitting_coefficient_α_eV_Å": 0}, "structure": {"cell": {"a": 9.552, "b": 15.36, "c": 7.836, "beta": 92.56}, "sites": [["N", "8f", 0.1002, 0.2081, 0.1022], ["H", "8f", 0.067, 0.2016, 0.5738], ["H", "8f", 0.1172, 0.4222, 0.8694], ["H", "8f", 0.2288, 0.2955, 0.7283], ["H", "8f", 0.2524, 0.0069, 0.884], ["Zn", "4e", 0, 0.296, 0.25], ["C", "4e", 0, 0.9473, 0.25], ["C", "8f", 0.0332, 0.1729, 0.965], ["C", "8f", 0.0849, 0.1002, 0.8836], ["C", "8f", 0.212, 0.0645, 0.9442], ["C", "8f", 0.2227, 0.1741, 0.159], ["C", "8f", 0.2169, 0.3969, 0.9182], ["O", "4e", 0, 0.0266, 0.25], ["Cl", "8f", 0.1498, 0.3658, 0.4244]], "relaxed_in": "r²SCAN+rVV10", "starting_structure": "a measured one from the Crystallography Open Database"}, "ground_state": {"method": "r²SCAN+rVV10", "program": "dft", "energy_above_hull_meV_per_atom": 247, "magnetic_order": "none"}, "notes_on_the_results": {"notes": ["Without the coupling, neither edge is a threefold level that lies clear of the other bands, so no split-off energy is given.", "The remaining notes are on the crystal's structure and ground state.", "Its volume ends 6% smaller than in the measured structure from which it began. The calculation leaves out thermal and zero-point expansion."]}, "run_times": {"this_property": ["r²SCAN single point, 2 runs (50 atoms): 9 s (3×3×3 k-mesh) and 14 s (72 k-points) on 16 vCPUs (AMD EPYC).", "r²SCAN single point with band energies, 2 runs (50 atoms, 3×3×3 k-mesh): 10 s (bands at 5 k-points) and 26 s (bands at 60 k-points) on 16 vCPUs (AMD EPYC).", "r²SCAN+SOC single point with band energies (50 atoms, 3×3×3 k-mesh, with a search for the band edges over many further k-points): 28 s on 16 vCPUs (AMD EPYC).", "Together these used 23 vCPU-minutes."]}}